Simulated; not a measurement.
{"formula": "ThOSe", "space_group": "P4/nmm", "property": "relaxed structure and ground state", "method": {"name": "optB88-vdW", "program": "VASP 6.6.1", "in_general": "The crystal is relaxed with density functional theory in VASP, a plane-wave PAW code, using optB88-vdW, a nonlocal van der Waals functional, with spin. DFT starts from a learned potential's guess (PET-MAD or PET-OMat) where that lies near the starting structure, and from the starting structure too where the guess goes far. A few collinear magnetic orders are tried wherever a moment survives, and the relaxation keeps the starting symmetry unless such an order lowers it. All this is at 0 K, for perfectly ordered crystals, without zero-point energy, spin–orbit coupling or a Hubbard U. VASP gives the energies, forces and stresses, and our own optimiser moves the atoms and the cell, with the stress corrected for the finite cutoff."}, "notes": ["Thorium has no stable isotope, so this crystal is radioactive."], "values": {"volume_Å3_per_atom": 19.35, "density_g_per_cm3": 9.35, "formation_energy_eV_per_atom": -3.128, "band_gap_eV": 0.89, "least_direct_gap_eV": 0.89, "magnetic_order": "none"}, "structure": {"origin_choice": 2, "cell": {"a": 4.044, "c": 7.099}, "sites": [["Th", "2c", 0.25, 0.25, 0.1878], ["O", "2a", 0.75, 0.25, 0], ["Se", "2c", 0.25, 0.25, 0.6369]], "relaxed_in": "optB88-vdW", "starting_structure": "a measured one from the Crystallography Open Database", "before_relaxation": {"space_group": "P4/nmm", "origin_choice": 2, "cell": {"a": 4.018, "c": 7.02}, "sites": [["Th", "2c", 0.25, 0.25, 0.1896], ["O", "2a", 0.75, 0.25, 0], ["Se", "2c", 0.25, 0.25, 0.6367]]}}, "measured": ["Measured at 100 K: a = 4.018 Å and c = 7.020 Å (Koscielski et al., Inorganic Chemistry, 2012; COD 4329800). The relaxed volume is 2.4% larger. In the measured cell, the relaxed fractional coordinates put every atom within 0.02 Å of its measured place."], "notes_on_the_results": {"notes": ["Relaxed ThOSe: space group P4/nmm, 6 atoms in the primitive cell, 19.35 Å³ per atom, 9.35 g/cm³", "Neighbours: Th has 4 O at 2.42 Å and 5 Se (4 at 3.12 and 1 at 3.19 Å) [1 more Se at 3.91 Å]. O has 4 Th at 2.42 Å. Se has 5 Th (4 at 3.12 and 1 at 3.19 Å). The shortest Th–Th distance is 3.91 Å.", "Formation energy: −3.128 eV per atom, from fcc Th (space group Fm-3m), O₂ molecules and trigonal Se (space group P3_121).", "Magnetism: no moments survive from a start with parallel spins.", "Band gap (optB88-vdW): 0.89 eV, direct, at Γ."]}, "run_times": {"this_calculation": ["VASP, optB88-vdW single point, 3 runs (6 atoms): from 34 s (75 k-points, spin-polarised, light settings) to 72 s (256 k-points) on 16 vCPUs (Intel Xeon), summing to 2.5 min.", "The learned potential PET-OMat, finite-difference Hessian to precondition DFT's relaxation (6 atoms): 12 s on 4 vCPUs (AMD EPYC).", "VASP, optB88-vdW relaxation (6 atoms, 72 k-points, 4 steps): 3.2 min on 16 vCPUs (AMD EPYC).", "VASP, optB88-vdW single point with band energies (6 atoms, 192 k-points, bands at 126 k-points): 63 s on 16 vCPUs (Intel Xeon).", "Together these used 1.8 vCPU-hours."]}}